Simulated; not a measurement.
{"formula": "Bi2(O2)F6", "space_group": "P2_1/c", "property": "refractive index and optical absorption", "method": {"name": "r²SCAN by independent particles, moved to HSE06's gap, without excitons, local fields, phonons or spin–orbit coupling", "program": "dft", "known_error": "We have no test on magnets, and in our tests on 54 other crystals with direct gaps over 1.2 eV, it missed the refractive index measured below the gap by 3% on average."}, "notes": ["In a magnet one shift for all transitions is crude, and those within an ion's own shell, which colour many such crystals, are missing. If p, d or f levels of Bi form a band edge, spin–orbit coupling mixes them, which can brighten a weak or forbidden transition, though not one that parity forbids, and can shrink the spread between polarisations.", "Local fields, which are strong in an O–O pair, would lower the index most along its bond, and can halve the birefringence.", "The onsets share the error of HSE06's gap. We have no test on such magnets, and in our tests on 44 magnetic insulators of 3d metals HSE06 missed the measured gap by 0.7 eV on average.", "The remaining notes are on the crystal's structure and ground state.", "Where the moments lie on non-metals, the gap in r²SCAN can be far narrower than a hybrid functional's.", "r²SCAN can choose the wrong magnetic order, or give one to a crystal that really has none."], "caution": "The crystal's structure or ground state is in some doubt; see the notes after the results.", "structure": {"cell": {"a": 4.386, "b": 11.662, "c": 5.943, "beta": 94.75}, "sites": [["Bi", "4e", 0.2169, 0.1522, 0.4602], ["O", "4e", 0.1089, 0.5097, 0.5656], ["F", "4e", 0.051, 0.723, 0.3759], ["F", "4e", 0.2484, 0.5647, 0.0505], ["F", "4e", 0.4099, 0.1815, 0.8174]], "relaxed_in": "r²SCAN", "starting_structure": "a calculated one from the Alexandria database"}, "values": {"refractive_index_at_long_wavelengths": 1.69, "electronic_permittivity": 2.85, "refractive_index_at_589_nm": 1.71, "refractive_index_at_589_nm_by_polarisation": {"at 42° from a": 1.67, "along b": 1.69, "at 47° from c": 1.77}, "birefringence_at_long_wavelengths": 0.095, "birefringence_at_589_nm": 0.1, "abbe_number": 42, "onset_of_direct_absorption_at_1_per_μm_eV": 4.37, "onset_above_band_gap_eV": 0.13, "onset_of_direct_absorption_at_10_per_μm_eV": 6.92, "direct_absorption_at_589_nm_per_μm": 0, "efficiency_of_an_ideal_solar_cell_0.5_μm_thick_by_direct_absorption_percent": 0.0}, "ground_state": {"method": "r²SCAN", "program": "dft", "energy_above_hull_meV_per_atom": 95, "magnetic_order": "antiferromagnetic", "kind_of_order_is_decided_in_this_method": false}, "notes_on_the_results": {"notes": ["Every transition is moved up by 1.40 eV, which makes the least direct gap 4.29 eV, as in HSE06. The band gap in HSE06 is 4.24 eV, and without phonons nothing is absorbed between the two.", "The transition across r²SCAN's least direct gap is forbidden or nearly so: its Kane energy 2|p|²/m is under 0.01 eV. The first transition at that point whose mean Kane energy is 1 eV or more lies 2.61 eV higher.", "Some polarisation reaches 1 per μm at 4.35 eV, and at 4.62 eV all of them do, a spread of 0.27 eV. The first polarisation lies at 20° from c and the last along b, 90° apart. In between, the strongest absorption falls back to 1.4 per μm, at 4.51 eV.", "Up to 11 eV, the mean ε₂, smoothed by 0.1 eV, has peaks of 0.36 at 5.0 eV, 4.1 at 7.8 eV and 6.1 at 9.4 eV.", "The remaining notes are on the crystal's structure and ground state.", "The magnetic order is undecided, since the lowest states are too close to rank with confidence.", "The gap depends on the order: in r²SCAN and on the same k-points, another state, with a net moment of 1.0 μB per formula unit, has a gap that is 0.12 eV narrower."]}, "run_times": {"this_property": ["HSE06 single point with band energies (40 atoms, 12 k-points, bands at 7 k-points, spin-polarised): 85 s on 32 vCPUs (Intel Xeon).", "r²SCAN single point with independent-particle optics (40 atoms, 72 k-points, 294 bands, k·p interpolation between the k-points, spin-polarised): 2.9 min on 16 vCPUs (Intel Xeon).", "r²SCAN single point with independent-particle optics (40 atoms, 72 k-points, 1 k-point for the optics, 65 empty bands, spin-polarised): 3.3 min on 16 vCPUs (Intel Xeon).", "Together these used 2.4 vCPU-hours."]}}